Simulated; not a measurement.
{"material": "amorphous Si₄₃H₃₆N₂₁ at 2.066 g/cm³", "family": "covalent amorphous films", "design": {"base": "Si", "second": "H", "second_percent": 36, "third": "N", "third_percent": 21, "fourth": null, "fourth_percent": 0, "packing": 88}, "nominal_atomic_percent": {"H": 36.0, "N": 21.0, "Si": 43.0}, "method": "One cell of this glass, which learned potentials quenched from the melt and DFT then relaxed. One cell's values scatter about the glass's. Springs hindered gas molecules from forming while it was hot, and where there is Si they also hinder any O from bonding to C or H. The density is an input. So fast a quench leaves far more dangling bonds than a real film has, and the composition may really crystallise or unmix. VASP then calculated the cells in r²SCAN+rVV10 at one k-point, without spin. A cell counts as relaxed if no force is over 0.15 eV/Å. A learned potential proposes how the ions follow a strain or a field, and directions in which it slides are pinned. That can leave one cell's modulus a fifth too high. The moduli are Voigt's averages, an upper bound. Neighbours are counted within 0.4 Å of the sum of their covalent radii but not across four-membered rings, and their means are over the atoms other than hydrogen. The mean bond length averages each kind of bond's median, and leaves out bonds to hydrogen. The formation energy is from the elements' crystals and molecules, whose runs had their own cutoff and k-meshes, with no correction. The electrons' responses are plain r²SCAN's. The spectrum is of independent electrons on a finer mesh, with the empty bands raised by HSE06's shift. The index is at 633 nm, from ε∞ in a finite field, with that spectrum's dispersion. A defect's absorption can pull a cell's index below √ε∞.", "check_against_measurements": {"summary": "Against measurements on deposited films, at their measured densities, this method's mean error, and its root-mean-square error in a change, were: Young's modulus 15% high and 31% (9 cases, and 4 with no value); index 31% high and 76% (10 cases, and 7 with no value); dielectric constant κ 4% low and 23% (13 cases, and 1 with no value). Over amorphous materials of all sorts, they were 1% high and 2% for 50 bond lengths, and 1% high and 13% for 53 coordination numbers. The index did no better than predicting no change. No formation energy or thermal conductivity was compared.", "properties": {"Young's modulus": {"bar": "missed, with an error in a change of 31%, against a bar of 22% and 143% for predicting no change", "least_change_taken_as_resolved": "37%"}, "dielectric constant κ": {"bar": "missed, with an error in a change of 23%, against a bar of 15% and 40% for predicting no change", "least_change_taken_as_resolved": "27%"}, "mean bond length": {"bar": "missed, with an error in a change of 2.7% among films, against a bar of 2% and 22% for predicting no change", "least_change_taken_as_resolved": "4%"}, "mean coordination number": {"bar": "missed, with an error in a change of 13% (15% among films), against a bar of 10% and 69% for predicting no change", "least_change_taken_as_resolved": "17%"}}, "failed": {"refractive index": "an error in a change of 76%, against a bar of 3.5% and 18% for predicting no change"}}, "atoms_in_the_cell": {"H": 48, "N": 28, "Si": 57}, "density_g_per_cm3": 2.066, "youngs_modulus_gpa": 77.943, "mean_coordination": 3.635, "mean_bond_length_angstrom": 1.98, "formation_energy_ev_per_atom": -0.293, "pressure_gpa": 1.235, "static_dielectric_constant": 8.873, "refractive_index": 2.29, "bulk_modulus_gpa": 52.002, "shear_modulus_gpa": 31.172, "electronic_dielectric_constant": 6.261, "hse06_gap_between_levels_at_gamma_ev": 0.686, "failures": [], "structure_from_the_learned_potential": {"cubic_cell_side_angstrom": 11.795, "positions_angstrom": {"H": [[11.302, 9.481, 11.084], [4.491, 1.552, 11.481], [4.618, 10.046, 2.18], [4.01, 11.51, 9.583], [1.494, 8.882, 8.012], [5.196, 4.654, 6.985], [6.831, 0.809, 8.113], [11.793, 7.524, 2.309], [9.485, 0.217, 0.45], [7.291, 6.194, 10.693], [9.31, 8.794, 9.698], [5.226, 2.331, 8.878], [10.281, 0.504, 7.346], [11.668, 4.556, 11.735], [3.082, 8.018, 3.471], [10.457, 7.531, 8.693], [1.099, 2.874, 11.073], [6.796, 1.216, 10.15], [6.671, 2.868, 6.586], [11.356, 10.148, 7.297], [11.066, 2.585, 4.328], [7.029, 7.85, 5.317], [6.114, 8.18, 11.355], [1.221, 2.457, 8.17], [11.649, 7.202, 11.784], [3.666, 6.64, 5.374], [5.938, 7.346, 9.108], [5.084, 9.472, 10.029], [3.555, 5.474, 8.487], [5.434, 10.699, 11.19], [6.12, 8.904, 7.058], [8.38, 9.019, 0.064], [0.122, 10.527, 2.35], [11.79, 3.222, 6.733], [2.166, 11.416, 1.979], [0.241, 0.696, 0.326], [0.106, 1.292, 10.284], [6.405, 10.652, 0.726], [7.916, 9.835, 8.073], [10.617, 5.907, 10.58], [11.301, 0.004, 4.279], [8.363, 8.805, 5.683], [8.228, 10.875, 10.21], [1.907, 9.525, 2.221], [6.911, 5.879, 7.076], [9.476, 1.026, 9.698], [1.498, 10.427, 3.732], [3.539, 10.186, 0.481]], "N": [[8.984, 4.193, 11.201], [7.256, 4.894, 1.52], [2.452, 7.281, 9.887], [10.456, 2.63, 1.026], [7.799, 2.178, 0.853], [7.814, 7.438, 2.157], [2.965, 7.672, 0.903], [2.459, 5.564, 2.834], [3.502, 3.517, 10.238], [1.125, 4.92, 9.392], [6.193, 3.655, 10.973], [6.627, 7.142, 4.711], [9.226, 3.164, 6.345], [11.289, 6.984, 8.508], [5.828, 11.243, 0.146], [10.863, 5.561, 6.153], [7.727, 3.384, 8.754], [9.45, 1.854, 10.274], [10.318, 4.256, 8.645], [6.296, 4.546, 3.943], [1.679, 6.437, 7.122], [4.505, 4.18, 1.337], [2.281, 5.141, 0.094], [5.104, 6.621, 2.489], [10.033, 5.649, 1.483], [8.947, 5.581, 3.981], [4.67, 6.016, 11.025], [7.559, 5.312, 6.536]], "Si": [[2.605, 5.7, 5.844], [8.279, 0.046, 5.396], [7.382, 5.622, 4.85], [6.7, 2.836, 4.031], [11.707, 1.548, 1.496], [9.399, 9.706, 5.094], [1.793, 2.474, 2.347], [0.002, 6.87, 6.876], [0.906, 9.989, 10.953], [1.649, 0.812, 5.749], [1.886, 4.028, 10.645], [6.547, 2.583, 9.696], [0.837, 2.794, 4.447], [10.994, 11.58, 2.838], [3.399, 6.997, 2.478], [6.715, 1.591, 2.08], [4.673, 4.319, 11.339], [6.336, 7.706, 3.1], [9.201, 3.437, 9.656], [4.964, 0.766, 0.85], [8.519, 5.852, 2.281], [10.754, 11.163, 8.188], [11.41, 8.484, 5.245], [8.91, 8.554, 1.375], [4.028, 3.822, 6.604], [11.285, 5.502, 9.365], [5.133, 1.914, 5.534], [9.089, 10.286, 2.846], [1.199, 5.195, 4.079], [9.282, 1.649, 0.193], [7.169, 11.438, 3.338], [1.489, 10.142, 5.171], [10.836, 7.201, 1.219], [8.912, 2.27, 4.864], [0.645, 0.104, 9.612], [3.665, 2.755, 8.679], [2.778, 4.417, 1.605], [4.121, 10.107, 9.102], [6.403, 0.294, 6.78], [7.528, 3.787, 0.264], [5.705, 5.012, 2.332], [8.899, 10.104, 9.142], [3.9, 10.008, 5.173], [3.622, 0.452, 4.612], [7.765, 3.7, 7.076], [2.233, 6.062, 8.691], [2.128, 8.899, 9.353], [2.405, 9.323, 0.865], [3.081, 6.627, 11.36], [3.168, 0.645, 2.343], [5.216, 10.085, 7.051], [10.358, 4.266, 0.497], [10.628, 6.064, 4.495], [5.44, 9.82, 3.391], [2.038, 1.195, 8.071], [10.58, 4.031, 6.929], [6.04, 6.953, 10.538]]}}, "structure_relaxed_by_dft": {"cubic_cell_side_angstrom": 11.795, "positions_angstrom": {"H": [[11.275, 9.54, 11.144], [4.439, 1.463, 11.456], [4.56, 9.973, 2.172], [3.99, 11.502, 9.672], [1.477, 8.905, 8.026], [5.208, 4.681, 7.008], [6.782, 0.771, 8.143], [0.057, 7.494, 2.273], [9.47, 0.177, 0.438], [7.299, 6.202, 10.622], [9.321, 8.796, 9.675], [5.257, 2.349, 8.769], [10.301, 0.6, 7.421], [11.689, 4.544, 11.724], [3.098, 8.039, 3.487], [10.581, 7.641, 8.808], [1.113, 2.853, 11.086], [6.714, 1.207, 10.131], [6.663, 2.842, 6.61], [11.356, 10.224, 7.282], [11.189, 2.632, 4.269], [7.029, 7.848, 5.331], [6.141, 8.178, 11.345], [1.219, 2.456, 8.202], [11.609, 7.233, 11.737], [3.728, 6.623, 5.448], [5.886, 7.362, 9.078], [5.045, 9.43, 10.06], [3.563, 5.477, 8.486], [5.48, 10.602, 11.238], [6.068, 8.923, 7.114], [8.42, 8.993, 0.055], [0.024, 10.493, 2.387], [0.029, 3.187, 6.765], [2.099, 11.422, 1.943], [0.276, 0.635, 0.381], [0.133, 1.332, 10.32], [6.522, 10.693, 0.73], [7.915, 9.82, 8.036], [10.615, 5.893, 10.6], [11.273, 0.002, 4.337], [8.323, 8.821, 5.678], [8.205, 10.865, 10.19], [1.901, 9.523, 2.236], [6.924, 5.849, 7.065], [9.36, 1.009, 9.656], [1.499, 10.48, 3.697], [3.551, 10.192, 0.476]], "N": [[8.993, 4.187, 11.181], [7.267, 4.894, 1.509], [2.44, 7.285, 9.893], [10.465, 2.601, 0.97], [7.787, 2.183, 0.827], [7.834, 7.437, 2.165], [2.967, 7.68, 0.912], [2.476, 5.564, 2.842], [3.517, 3.519, 10.236], [1.13, 4.916, 9.396], [6.194, 3.67, 10.946], [6.652, 7.136, 4.711], [9.247, 3.152, 6.307], [11.301, 6.987, 8.526], [5.87, 11.208, 0.153], [10.902, 5.549, 6.167], [7.724, 3.365, 8.739], [9.412, 1.829, 10.247], [10.328, 4.242, 8.64], [6.327, 4.54, 3.942], [1.679, 6.452, 7.124], [4.516, 4.182, 1.33], [2.304, 5.131, 0.095], [5.122, 6.61, 2.491], [10.042, 5.651, 1.45], [8.974, 5.582, 3.973], [4.67, 6.03, 11.024], [7.585, 5.287, 6.532]], "Si": [[2.608, 5.717, 5.853], [8.183, 0.109, 5.396], [7.406, 5.615, 4.853], [6.74, 2.813, 4.049], [11.703, 1.531, 1.508], [9.331, 9.764, 5.116], [1.813, 2.451, 2.328], [11.786, 6.901, 6.887], [0.887, 10.015, 10.989], [1.691, 0.807, 5.735], [1.883, 4.02, 10.651], [6.532, 2.586, 9.675], [0.912, 2.82, 4.444], [10.96, 11.609, 2.893], [3.424, 7.01, 2.491], [6.693, 1.612, 2.062], [4.678, 4.333, 11.339], [6.351, 7.706, 3.103], [9.199, 3.422, 9.637], [4.971, 0.722, 0.834], [8.538, 5.844, 2.275], [10.758, 11.211, 8.212], [11.359, 8.496, 5.237], [8.92, 8.566, 1.391], [4.044, 3.843, 6.603], [11.277, 5.497, 9.371], [5.097, 1.931, 5.506], [9.042, 10.323, 2.86], [1.215, 5.203, 4.079], [9.26, 1.615, 0.171], [7.1, 11.459, 3.347], [1.456, 10.134, 5.131], [10.85, 7.208, 1.211], [8.978, 2.248, 4.747], [0.657, 0.13, 9.655], [3.662, 2.782, 8.678], [2.788, 4.404, 1.613], [4.09, 10.11, 9.151], [6.328, 0.309, 6.797], [7.535, 3.797, 0.246], [5.722, 4.992, 2.336], [8.891, 10.106, 9.113], [3.873, 9.997, 5.177], [3.632, 0.431, 4.57], [7.789, 3.661, 7.05], [2.229, 6.065, 8.688], [2.088, 8.91, 9.378], [2.41, 9.338, 0.872], [3.078, 6.635, 11.367], [3.163, 0.597, 2.307], [5.154, 10.103, 7.085], [10.368, 4.25, 0.479], [10.639, 6.052, 4.509], [5.407, 9.804, 3.382], [2.051, 1.19, 8.08], [10.602, 3.998, 6.911], [6.034, 6.959, 10.507]]}}, "run_times": ["melt and quenches on learned NEPs in LAMMPS, and an anneal on PET-MAD-S 1.6, 6 runs (133 to 134 atoms): 3,921 to 7,629 s each on 4 vCPUs (AMD EPYC, Intel Xeon).", "r²SCAN+rVV10 relaxation in VASP, 6 runs (133 to 134 atoms): 614 to 2,273 s each on 16 vCPUs (AMD EPYC).", "r²SCAN response to a field in VASP, 4 runs (133 to 134 atoms): 770 to 3,996 s each on 16 vCPUs (AMD EPYC, Intel Xeon).", "r²SCAN+rVV10 force constants in VASP, 4 runs (133 to 134 atoms): 616 to 1,316 s each on 16 vCPUs (AMD EPYC, Intel Xeon).", "r²SCAN+rVV10 elastic constants in VASP, 6 runs (133 to 134 atoms): 1,033 to 2,643 s each on 16 vCPUs (AMD EPYC, Intel Xeon).", "HSE06 levels in VASP, 4 runs (133 to 134 atoms): 128 to 177 s each on 16 vCPUs (AMD EPYC, Intel Xeon).", "r²SCAN optical spectrum in VASP, 4 runs (133 to 134 atoms): 441 to 820 s each on 16 vCPUs (AMD EPYC, Intel Xeon)."]}